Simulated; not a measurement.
{"formula": "SnO", "space_group": "Pca2_1", "property": "electric field gradients and quadrupole couplings", "method": {"name": "r²SCAN+rVV10", "program": "dft", "known_error": "In our tests on 74 crystals, 83 quadrupole couplings of various elements lay typically 10% from the measured ones, and within 25% four times in five, though small ones can be far off."}, "notes": ["The gradients are for atoms at rest. Vzz is the tensor's principal value of largest size. A coupling is the size of eQVzz/h, for the isotope's tabulated quadrupole moment Q (Stone, IAEA, INDC(NDS)-0833, 2021).", "Spin–orbit coupling is left out, which can move the gradients at and beside Sn. In our tests it moved some heavy elements' by next to nothing, and Bi's in Bi₂Se₃ by over half.", "The remaining notes are on the crystal's structure and ground state.", "The gap in r²SCAN+rVV10 is typically 20 to 30% too narrow, by our tests."], "caution": "The crystal's structure or ground state is in some doubt; see the notes after the results.", "values": {"sites": {"Sn": {"Vzz_1e21_V_per_m2": -26.4, "asymmetry": 0.24}, "O": {"Vzz_1e21_V_per_m2": -7.2, "asymmetry": 0.22, "Vzz_axis": "at 82° to its shortest bond (to Sn)", "isotope": "17O", "quadrupole_coupling_size_MHz": 4.46, "highest_NQR_line_MHz": 1.33}}}, "structure": {"cell": {"a": 5.343, "b": 5.617, "c": 5.07}, "sites": [["Sn", "4a", 0.0211, 0.2296, 0], ["O", "4a", 0.1267, 0.1008, 0.3729]], "relaxed_in": "r²SCAN+rVV10", "starting_structure": "a calculated one from the Alexandria database"}, "ground_state": {"method": "r²SCAN+rVV10", "program": "dft", "energy_above_hull_meV_per_atom": 59, "magnetic_order": "none"}, "notes_on_the_results": {"notes": ["By Löwdin's projections, O's p orbital along the axis of Vzz holds 1.83 electrons, and the two across it 1.60 each on average. These counts move charge from anions to cations, so they compare only between sites with like neighbours, and to about 0.03 electron. In our tests such counts followed large changes of a gradient, but not always those of about 10%.", "The remaining notes are on the crystal's structure and ground state.", "Another structure of this formula, a measured one (COD 1100021) in space group P4/nmm, lies 20 meV per atom below the crystal."]}, "run_times": {"this_property": ["r²SCAN+rVV10 single point with electric field gradients (8 atoms, 250 k-points): 18 s on 4 vCPUs (AMD EPYC).", "r²SCAN+rVV10 single point (8 atoms, 250 k-points): 25 s on 4 vCPUs (AMD EPYC).", "Together these used 2.9 vCPU-minutes."]}}